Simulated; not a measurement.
{"defect": "La in place of Hf", "place": "10.5 Å from the electrode's outer plane at interface 1, in the monoclinic HfO₂", "stack": "monoclinic HfO₂(010) between W(110) electrodes", "series": ["La in place of the oxide's cation, in a stack of monoclinic HfO₂(010) between W(110) electrodes, by its depth", "Impurities in place of the oxide's cation in the middle of the oxide, in a stack of monoclinic HfO₂(010) between W(110) electrodes, by the element", "La in place of the oxide's cation in the middle of the oxide, for monoclinic HfO₂ between electrodes, by the electrode"], "model": "The clean cell has 243 atoms and an area of 107 Å², with sides of 10.6 and 10.2 Å. It repeats the electrode and the oxide with no vacuum, so it's a shorted capacitor with two interfaces, whose outer planes of metal are 21.1 Å apart. The electrode is 5 atomic planes of bcc W(110). It's strained by +1.9% and −1.6% in the plane, to fit the oxide, which has r²SCAN's lattice. The oxide has its exact formula, with no further oxygen for the electrode. From interface 1 to 2, its planes of 8 cations have 8, 16, 16, 16, 16, 16, 16 and 8 O atoms before, between and after them. The learned potential PET-MAD annealed its faces from 2200 K, with springs that kept the electrode whole and the layers from mixing. r²SCAN took the lowest of 3 such stacks, tried 14 local disturbances on it (none of the last round lowered it by over 0.06 eV), and relaxed its atoms and period. It is one model, and a real interface has many structures.", "method": "Plane-wave PAW DFT, with waves that fade out about a cutoff of 510 eV and end at 561, a shifted 2×2×1 k-mesh and 0.2 eV of Gaussian smearing, extrapolated to none. The meta-GGA r²SCAN and the screened hybrid HSE06 each relaxed all the atoms, and the meta-GGA LAK is a single point on r²SCAN's structures. Each functional's last run had a search for lower electronic states, and a free spin unless a note says otherwise. A hybrid gives the oxide the widest gap of these, and is the least suited to the metal. The learned potential PET-MAD relaxed 14 starts at this site. r²SCAN relaxed 3 of the resulting forms, and then the lowest with its ions moved as for a higher and a lower charge. HSE06 began from r²SCAN's lowest, from any near rival of another charge, and with those moves if a level lay near the Fermi level. Before r²SCAN's lowest form was chosen, another learned potential relaxed 64 distortions of the best so far, which gave no new form to try. The lattice is the clean stack's. Every formation energy includes r²SCAN's step to a 4×4×1 mesh, which is +0.01 eV. The oxide's band edges are its bulk's in the same functional, lined up by the potential at its inner atoms. The cell is neutral, so any charge on the defect comes from the electrodes, whose Fermi level sets it. Every value is for this cell's 9.4 × 10¹³ defects per cm², with no correction to a lone defect. Inside the oxide that density favours smaller charges, lowers a positive defect's levels and raises a negative one's. No value has vibrations or temperature.", "known_errors": "Against 10 measured barriers for electrons, in stacks with stoichiometric interfaces, HSE06 was 1.34 eV off on average (42% of their size), mostly too low. That failed our check, as it did no better between like cases than predicting no change. Against 8 measured barriers for electrons, in stacks with oxidised interfaces, HSE06 was 0.80 eV off on average (25% of their size), mostly too low. That failed our check, as it did no better between like cases than predicting no change. A defect's shift of the barrier had the measured sign in 9 of 9 cases in HSE06, as a median over sites, though 7 of those medians were under 0.1 eV. No formation energy or size of a shift was checked. Where this model's barriers differ from a real gate's, a defect inside the oxide can take another charge there, and its energy differs by about its charge times that. In r²SCAN, doubling the cell's area (at one k-point) lowered the formation energies of charged defects inside the oxide by 0.07 to 0.21 eV in HfO₂ (four cases, averaging 3.5% of their mean size) and by 0.4 to 0.5 eV in SiO₂ (three, 23%). It moved two in amorphous Al₂O₃ by −0.1 and +0.7 eV, the second of which had rebuilt the small cell's glass, and two at an interface by up to 0.06 eV. A harder search, from other random starts, agreed within 0.02 eV in 22 of 23 sampled cases, and lowered one O vacancy in a glass by 1.4 eV (23%). Both used only PET-MAD. Further starts from another learned potential lowered 5 of 50 cases by over 0.1 eV, by a median of 0.4 eV (19%) and up to 4.8, and the method says whether this case had those. No search annealed, so a lower form can still be missed, above all in a glass.", "conventions": "A formation energy exchanges atoms with double hcp La and hcp Hf. A solid element has its r²SCAN structure and no spin, and a hybrid's energy for a metal is a doubtful zero. Edges and peaks count from the Fermi level, and the near atoms' places from the defect, with z rising through the oxide from interface 1 to 2. The barrier runs from the Fermi level to the oxide's conduction edge, and HSE06's is for its own relaxed stack. The bands' shift fades towards a far electrode because the two are shorted. A peak is one in the density of Kohn–Sham states on the oxide's atoms near the defect, between −5 and +2.8 eV, and isn't a charge transition level. An orbital of both spins that lay wholly on those atoms would count as two states. The defect's charge state counts from the clean site, and is inferred from the count of electrons, the spin and the electrode's gain of Bader electrons, where those agree. Other charge states are given if they were found within 0.7 eV in r²SCAN, or 0.35 in HSE06. The electrode's gain is a tenth to four fifths of the charge, since the oxide's polarisation offsets part of it, and its outer layer can take part.", "the_site_in_the_clean_stack_in_r²SCAN": [{"atom": "Hf159", "bonds_angstrom": ["O 2.04", "O 2.05", "O 2.13", "O 2.13", "O 2.16", "O 2.25", "O 2.27"], "bader_charge": 2.73}], "formation_energy_eV": {"HSE06": 1.2, "LAK": 1.6, "r²SCAN": 1.18}, "inferred_charge_state": {"HSE06": "−1", "LAK": "−1", "r²SCAN": "−1"}, "electron_barrier_of_the_clean_interface_eV": {"HSE06": 1.44, "LAK": 1.17, "r²SCAN": 1.04}, "agreement_of_the_functionals": {"formation_energy": "the same sign in all, with a spread of 0.42 eV, or 32% of its mean size"}, "relaxed_structure": {"HSE06": {"bonds_angstrom": {"La244": {"O167": 2.23, "O143": 2.26, "O171": 2.31, "O154": 2.39, "O144": 2.42, "O174": 2.44, "O149": 2.45}}, "largest_move_of_a_host_atom_angstrom": {"within 5 Å": 0.29, "beyond": 0.1}, "near_atoms_angstrom": {"La244": [0.0, 0.0, 0.0], "O167": [0.07, 1.98, 1.02], "O143": [-0.91, 1.01, -1.81], "O171": [-1.34, -1.1, 1.53], "O154": [1.96, 1.12, -0.77], "O144": [1.39, -1.52, -1.27], "O174": [1.49, -1.04, 1.63], "O149": [-1.48, -1.53, -1.22], "Hf162": [1.82, 2.81, 0.35], "Hf139": [-2.62, -0.03, -2.28], "Hf181": [-0.01, -2.35, 2.57], "Hf133": [-0.02, -2.31, -2.64], "Hf138": [2.73, -0.04, -2.21], "Hf160": [2.66, -2.31, 0.36], "O179": [-2.56, 1.66, 1.82], "Hf161": [-2.66, -2.37, 0.35], "O165": [0.89, -3.35, 1.01]}}, "r²SCAN": {"bonds_angstrom": {"La244": {"O167": 2.24, "O143": 2.27, "O171": 2.31, "O154": 2.4, "O144": 2.44, "O174": 2.44, "O149": 2.46}}, "largest_move_of_a_host_atom_angstrom": {"within 5 Å": 0.31, "beyond": 0.11}}}, "electrons": {"HSE06": {"oxide_edges_nearest_the_defect_in_the_clean_stack_eV": {"valence": -4.05, "conduction": 1.63}, "those_edges_as_the_layer_of_defects_shifts_them_eV": {"valence": -3.75, "conduction": 1.93}, "peaks_that_it_adds_in_that_gap": "none found", "bader_electrons_gained_by_the_electrode": -0.29, "bader_charges": {"La244": 2.18, "O167": -1.35, "O143": -1.34, "O171": -1.4, "O154": -1.35, "O144": -1.4, "O174": -1.39}, "their_changes_from_the_clean_stack": {"O167": 0.01, "O143": 0.02, "O171": 0.01, "O154": 0.01, "O144": 0.01, "O174": 0.02}, "spin_on_the_near_atoms_muB": 0.0, "shift_of_the_oxide's_bands_eV_by_distance_from_that_interface": {"4 Å": 0.11, "7 Å": 0.25, "11 Å": 0.29, "14 Å": 0.18, "17 Å": 0.08}}, "LAK": {"oxide_edges_nearest_the_defect_in_the_clean_stack_eV": {"valence": -3.42, "conduction": 1.38}, "those_edges_as_the_layer_of_defects_shifts_them_eV": {"valence": -3.11, "conduction": 1.7}, "peaks_that_it_adds_in_that_gap": "none found", "bader_electrons_gained_by_the_electrode": -0.3, "bader_charges": {"La244": 2.17, "O167": -1.35, "O143": -1.34, "O171": -1.4, "O154": -1.35, "O144": -1.4, "O174": -1.39}, "their_changes_from_the_clean_stack": {"O167": 0.01, "O143": 0.02, "O171": 0.02, "O154": 0.02, "O144": 0.01, "O174": 0.02}, "spin_on_the_near_atoms_muB": 0.0, "shift_of_the_oxide's_bands_eV_by_distance_from_that_interface": {"4 Å": 0.13, "7 Å": 0.26, "11 Å": 0.3, "14 Å": 0.18, "17 Å": 0.09}}, "r²SCAN": {"oxide_edges_nearest_the_defect_in_the_clean_stack_eV": {"valence": -3.34, "conduction": 1.24}, "those_edges_as_the_layer_of_defects_shifts_them_eV": {"valence": -3.04, "conduction": 1.54}, "peaks_that_it_adds_in_that_gap": "none found", "bader_electrons_gained_by_the_electrode": -0.27, "bader_charges": {"La244": 2.14, "O167": -1.33, "O143": -1.32, "O171": -1.37, "O154": -1.32, "O144": -1.38, "O174": -1.37}, "their_changes_from_the_clean_stack": {"O167": 0.01, "O143": 0.02, "O171": 0.02, "O154": 0.02, "O144": 0.01, "O174": 0.02}, "spin_on_the_near_atoms_muB": 0.0, "shift_of_the_oxide's_bands_eV_by_distance_from_that_interface": {"4 Å": 0.12, "7 Å": 0.25, "11 Å": 0.29, "14 Å": 0.17, "17 Å": 0.08}}}, "run_times": ["search of the defect's forms with the learned potential PET-MAD (243 atoms): 254 s on 16 vCPUs (AMD EPYC).", "relaxation with r²SCAN (243 atoms): 144 s on 16 vCPUs (AMD EPYC).", "single point with r²SCAN, 4 runs (243 atoms): 327 to 1,291 s each on 32 vCPUs (AMD EPYC).", "relaxation with r²SCAN, 5 runs (243 atoms): 764 to 1,240 s each on 32 vCPUs (AMD EPYC 9755, Intel Xeon).", "relaxations with a learned potential, and not DFT (243 atoms): 6 s on one shared H100.", "single point with HSE06, 2 runs (243 atoms): 525 to 531 s each on one H200.", "relaxation with HSE06 (243 atoms): 44 s on one H200.", "relaxation with HSE06 (243 atoms): 2,701 s on 60 vCPUs (Intel Xeon).", "single point with HSE06 (243 atoms): 703 s on one H100.", "single point with LAK, 2 runs (243 atoms): 4,608 to 5,810 s each on 32 vCPUs (AMD EPYC, AMD EPYC 9755)."]}